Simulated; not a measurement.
{"subject": "Diffusion of one Ru adatom at a B step (with a triangular microfacet), with Mg in every third site of its edge, of Ru(0001)", "series": ["Ru adatoms at a B step (with a triangular microfacet) of Ru(0001), with a solute in its edge, in which the solute changes"], "substrate": "The cell has MgRu₁₀₇ and one adatom, in 8.07 × 19.12 Å at 90°, and is 24.6 Å high. It was cut from the hcp crystal (a = 2.691 Å in PBEsol, and r²SCAN+rVV10's c/a of 1.577), with close-packed rows along x, and its lowest 54 atoms are held. The slab is the vicinal (1 0 -1 8) face, whose straight steps have no kinks and lie only four or five rows apart. The added element's arrangement is a chosen model, and wasn't compared with others, such as mixed, clustered or misfitted ones. The clean slab was relaxed in each semilocal method, also from one random shake, which found nothing lower by over 0.02 eV. No other reconstruction was tried, whatever the real face does.", "method": {"PBEsol": "Plane-wave PAW in the DFT code, with a cutoff of 420 eV (the middle of a smooth one), 4 × 2 k-points shifted off Γ, Gaussian smearing of 0.15 eV extrapolated to zero, and a dipole correction. Spin is collinear, with a free moment. Each site and saddle is converged to 0.03 eV/Å on DFT's own forces, and each saddle's DFT curvature along its path is negative or nearly zero, unless a doubt says otherwise. Forces had an SCF tolerance of 1e-6 eV an atom, which is looser than the default. Each energy had the default, and the program's search for lower electronic states. In a magnetic slab that search keeps the order of the slab's moments.", "r²SCAN+rVV10": "Converged in the same way at its own lattice constant (+0.2%), with a cutoff of 450 eV. Its points began at PBEsol's, and it had no search of its own for other sites or paths.", "RPBE": "Converged in the same way at its own lattice constant (+1.6%), with a cutoff of 420 eV. Its points began at PBEsol's, and it had no search of its own for other sites or paths.", "search": "The learned potential PET-MAD-S v1.6.0 and then PET-OMAD-S v1.0.0, corrected to this case's 59 PBEsol points, proposed the structures. From 29 unlike places it found 16 sites and traced 12 paths between sites, and 4 exchanges with one surface atom, of which DFT followed the lowest if it came within about 0.6 eV of the hops. Every energy here is DFT's, but which sites a saddle joins, and the stability of each point in other directions, rest on that corrected potential.", "left_out": "The energies have no zero-point or thermal part, and no spin–orbit coupling. The cell is neutral, and the surface has no defects but those named."}, "known_errors": ["Against 5 measured barriers along steps, r²SCAN+rVV10's median error is 35% (0.27 eV), and against 10 measured Ehrlich–Schwoebel barriers it is 0.15 eV (120% of their mean size), with 0.68 eV the worst. PBEsol's are 39% and 136%, and RPBE's 30% and 98%. Always guessing the median measured value would err by 18% and 0.05 eV (44%), so both miss our marks. It was noticed afterwards that one measured descent probably counts from a trap at the step's brink. Counted so, r²SCAN+rVV10's median error falls to 0.10 eV (85%), which still misses. Real steps have kinks, at which descent can be easier. On flat faces, mostly of metals, r²SCAN+rVV10's barriers have a median error of 26% against 87 measurements, which misses our mark of 20%.", "Against 26 measured adsorption energies of metal atoms, nearly all on metals, r²SCAN+rVV10's median error is 26% (0.53 eV; always guessing the measured median gives 15%), and it binds too strongly in 21. That misses our mark of 10%.", "A harder search from other starts, begun on another potential, was made for 7 random cases of this sort (1 slower one had not ended, and may do worse). It changed none of 27 barriers by over 0.03 eV, and 1 more had a value in only one of the searches. Rearranged structures are only met by chance, and it met one over 0.1 eV below the usual search's lowest in none of those cases.", "In 4 random cases at steps, one more layer with a finer k-mesh and more vacuum changed barriers by a mean of 0.02 eV (4% of their mean size) and at most 0.05 eV, and adsorption energies by a mean of 0.01 eV (1% or less of their mean size) and at most 0.01 eV. It changed one case's Ehrlich–Schwoebel barriers by more, from +0.09 to -0.06 eV by a hop, and from -0.07 to -0.16 by exchange. Wider terraces weren't tried. "], "meanings": "An adsorption energy is from the clean slab and the free atom, and is negative where the atom binds. The terrace's hop runs along the step, between the first and second rows behind the edge's own. A barrier for descending counts from the lowest site at the brink, or from the terrace's if the brink has none. An Ehrlich–Schwoebel barrier is the descent's saddle less that of the terrace's hop. In an exchange the adatom takes the place of an atom of the edge, and pushes it out to the step's foot. Exchange on the terrace and along the foot isn't covered, though on some (100) faces it is the terrace's easier move.", "doubts": ["Some of these results are doubtful; see the notes after them."], "energies_eV": {"barrier for hopping along the step's foot": {"PBEsol": 1.249, "r²SCAN+rVV10": 1.201, "RPBE": 1.13}, "barrier for descending by a hop": {"PBEsol": 0.968, "r²SCAN+rVV10": 0.874, "RPBE": 0.777}, "barrier for descending by exchange": {"PBEsol": 0.571, "r²SCAN+rVV10": 0.553, "RPBE": 0.536}, "energy at the step's foot, from the terrace": {"PBEsol": -0.683, "r²SCAN+rVV10": -0.671, "RPBE": -0.46}, "adsorption energy at the step's foot": {"PBEsol": -6.867, "r²SCAN+rVV10": -5.846, "RPBE": -5.188}, "adsorption energy in the rearranged structure": {"PBEsol": -7.123}}, "agreement_between_methods": ["The barrier for hopping along the step's foot spans 0.119 eV among these 3 methods, or 10% of their mean size.", "They disagree on the sign of the Ehrlich–Schwoebel barrier, by exchange.", "The adsorption energy at the step's foot spans 1.679 eV among these 3 methods, or 28% of their mean size.", "Of descent by a hop and descent by exchange, descent by exchange is lower in PBEsol, r²SCAN+rVV10 and RPBE."], "rates_per_second": {"about": "At 25, 100, 250 and 400 °C, for crossing one copy of that saddle from the site that its barrier counts from, by transition-state theory with no tunnelling or recrossing. Every method takes PBEsol's prefactors, which treat the adatom alone, on a held slab, as a quantum harmonic oscillator. The prefactors haven't been checked against measurements, and an error of 0.1 eV in a barrier changes a rate 49-fold at 25 °C and 5.6-fold at 400 °C.", "hopping on the terrace": {"prefactor": "3.4e12, 3.3e12, 3.3e12, 3.3e12 (from vibrations of 3.5, 3.7 and 6.7 THz at the site, and 4.3 and 6.1 THz across the saddle)", "PBEsol": "1.4e-1, 6.7e1, 7.8e4, 3.9e6", "r²SCAN+rVV10": "3.4e2, 3.5e4, 6.7e6, 1.3e8", "RPBE": "8.3e-1, 2.8e2, 2.2e5, 8.6e6", "fastest_over_slowest": "2.5e3, 5.2e2, 86, 32"}, "hopping along the step's foot": {"prefactor": "1.9e12, 1.9e12, 1.9e12, 1.9e12 (from vibrations of 1.8, 3.5 and 6.1 THz at the site, and 3.4 and 6.0 THz across the saddle)", "PBEsol": "1.5e-9, 2.6e-5, 1.8e0, 8.4e2", "r²SCAN+rVV10": "9.5e-9, 1.1e-4, 5.1e0, 1.9e3", "RPBE": "1.5e-7, 1.0e-3, 2.5e1, 6.5e3", "fastest_over_slowest": "1.0e2, 40, 14, 7.8"}, "descending by a hop": {"prefactor": "3.0e12, 3.0e12, 3.0e12, 3.0e12 (from vibrations of 3.4, 3.5 and 6.5 THz at the site, and 3.8 and 6.7 THz across the saddle)", "PBEsol": "1.3e-4, 2.5e-1, 1.4e3, 1.7e5", "r²SCAN+rVV10": "5.1e-3, 4.7e0, 1.1e4, 8.6e5", "RPBE": "2.2e-1, 9.7e1, 9.8e4, 4.6e6", "fastest_over_slowest": "1.7e3, 3.8e2, 69, 27"}, "descending by exchange": {"prefactor": "3.4e12, 3.3e12, 3.3e12, 3.3e12 (assumed to be that for hopping on the terrace, so these rates may be tenfold off or more)", "PBEsol": "7.5e2, 6.5e4, 1.1e7, 1.8e8", "r²SCAN+rVV10": "1.5e3, 1.1e5, 1.6e7, 2.4e8", "RPBE": "2.9e3, 1.9e5, 2.3e7, 3.2e8", "fastest_over_slowest": "3.9, 3, 2.2, 1.8"}}, "sites_and_saddles_in_PBEsol": {"terrace site": {"nearest_neighbours_A": "1 Ru at 2.34, 2 Ru at 2.37", "distance_beyond_the_edge's_row_A": -3.72, "height_over_the_edge's_row_A": 1.74, "most_displaced_atom_of_the_slab": "Ru, by 0.18 Å", "adatom's_Bader_charge_e": -0.06, "adatom's_Hirshfeld_moment_muB": 0.0, "change_in_the_work_function_eV": -0.25, "atoms_around_the_adatom_A": "Ru 0.00 0.00 0.00; Ru 0.00 1.98 -1.24; Ru 1.46 -0.51 -1.80; Ru -1.46 -0.51 -1.80; Ru -2.69 1.80 -1.32; Ru 2.69 1.80 -1.32; Ru 0.00 -2.73 -2.35; Ru 0.00 0.79 -3.66"}, "saddle on the terrace": {"nearest_neighbours_A": "1 Ru at 2.28, 1 Ru at 2.29, 1 Ru at 2.61", "distance_beyond_the_edge's_row_A": -3.19, "height_over_the_edge's_row_A": 1.7, "most_displaced_atom_of_the_slab": "Ru, by 0.34 Å", "adatom's_Bader_charge_e": -0.07, "adatom's_Hirshfeld_moment_muB": 0.0, "change_in_the_work_function_eV": -0.23, "adatom's_rough_share_of_the_motion_along_the_path": 0.87, "atoms_around_the_adatom_A": "Ru 0.00 0.00 0.00; Ru 1.04 1.54 -1.32; Ru -0.59 -1.13 -1.91; Ru -1.83 1.32 -1.30; Ru 2.21 -0.98 -1.88; Ru -0.49 3.54 -0.92; Ru 0.86 0.26 -3.70; Ru -3.21 -0.95 -1.90; Ru 3.59 1.31 -1.41; Ru -0.45 2.53 -3.22; Ru 0.86 -3.24 -2.44; Ru -1.81 0.25 -3.73"}, "site at the brink": {"energy_over_the_terrace_site_eV": 0.168, "nearest_neighbours_A": "2 Ru at 2.36, 1 Ru at 2.38", "distance_beyond_the_edge's_row_A": -1.37, "height_over_the_edge's_row_A": 1.73, "most_displaced_atom_of_the_slab": "Ru, by 0.18 Å", "adatom's_Bader_charge_e": -0.14, "adatom's_Hirshfeld_moment_muB": 0.0, "change_in_the_work_function_eV": -0.2, "atoms_around_the_adatom_A": "Ru 0.00 0.00 0.00; Ru -0.01 1.88 -1.42; Ru 1.44 -0.55 -1.79; Ru -1.45 -0.55 -1.80; Ru -2.55 1.73 -1.36; Mg 2.75 1.89 -0.95; Ru 0.02 -2.73 -2.33; Ru 0.02 0.74 -3.66"}, "saddle of the descent by a hop": {"energy_over_the_terrace_site_eV": 1.136, "nearest_neighbours_A": "2 Ru at 2.27", "distance_beyond_the_edge's_row_A": 0.95, "height_over_the_edge's_row_A": 1.58, "most_displaced_atom_of_the_slab": "Ru, by 0.09 Å", "adatom's_Bader_charge_e": -0.06, "adatom's_Hirshfeld_moment_muB": 0.69, "cell's_moment_muB": 0.76, "change_in_the_work_function_eV": -0.2, "adatom's_rough_share_of_the_motion_along_the_path": 0.97, "atoms_around_the_adatom_A": "Ru 0.00 0.00 0.00; Ru 1.36 -0.57 -1.73; Ru -1.36 -0.57 -1.73; Ru 0.00 -2.77 -2.18; Ru 0.00 0.80 -3.47; Mg -4.04 -0.38 -1.30"}, "saddle of the descent by exchange": {"energy_over_the_terrace_site_eV": 0.739, "nearest_neighbours_A": "1 Ru at 2.32, 1 Ru at 2.34, 1 Ru at 2.41", "distance_beyond_the_edge's_row_A": -0.69, "height_over_the_edge's_row_A": 1.1, "most_displaced_atom_of_the_slab": "Ru, by 1.37 Å, with its neighbours 1 Ru at 2.32, 1 Ru at 2.40, 1 Ru at 2.55, 1 Ru at 2.71 Å", "adatom's_Bader_charge_e": -0.25, "adatom's_Hirshfeld_moment_muB": 0.23, "cell's_moment_muB": 0.34, "change_in_the_work_function_eV": -0.04, "adatom's_rough_share_of_the_motion_along_the_path": 0.6, "atoms_around_the_adatom_A": "Ru 0.00 0.00 0.00; Ru 0.44 2.21 -0.56; Ru -1.36 -1.34 -1.36; Ru 1.52 -1.27 -1.36; Mg -2.55 1.14 -0.55; Ru 2.68 1.04 -0.94; Ru 0.07 -0.02 -3.17; Ru -1.22 2.29 -2.70; Ru 1.42 2.28 -2.76; Ru 0.08 -3.53 -1.88; Ru -2.59 -0.01 -3.20"}, "site at the step's foot": {"energy_over_the_terrace_site_eV": -0.683, "nearest_neighbours_A": "1 Ru at 2.47, 2 Ru at 2.49, 2 Ru at 2.63", "distance_beyond_the_edge's_row_A": 2.38, "height_over_the_edge's_row_A": -0.11, "most_displaced_atom_of_the_slab": "Ru, by 0.11 Å", "adatom's_Bader_charge_e": -0.08, "adatom's_Hirshfeld_moment_muB": 0.0, "change_in_the_work_function_eV": -0.04, "atoms_around_the_adatom_A": "Ru 0.00 0.00 0.00; Ru 0.01 -1.04 -2.24; Ru -1.38 1.25 -1.65; Ru 1.40 1.25 -1.65; Ru -1.24 -2.28 -0.41; Ru 1.26 -2.27 -0.42; Ru -2.70 -1.00 -2.19; Ru 2.72 -1.00 -2.19; Ru 0.01 3.56 -1.21; Ru 0.01 0.98 -3.90"}, "saddle along the step's foot": {"energy_over_the_terrace_site_eV": 0.567, "nearest_neighbours_A": "1 Ru at 2.39, 1 Ru at 2.55, 1 Mg at 2.58, 1 Ru at 2.61, 1 Ru at 2.71", "distance_beyond_the_edge's_row_A": 1.65, "height_over_the_edge's_row_A": -0.03, "most_displaced_atom_of_the_slab": "Mg, by 1.26 Å, with its neighbours 1 Ru at 2.58, 1 Ru at 2.65, 1 Ru at 2.70, 1 Ru at 3.01, 1 Ru at 3.06 Å", "adatom's_Bader_charge_e": -0.43, "adatom's_Hirshfeld_moment_muB": 0.0, "change_in_the_work_function_eV": -0.14, "adatom's_rough_share_of_the_motion_along_the_path": 0.66, "atoms_around_the_adatom_A": "Ru 0.00 0.00 0.00; Ru -0.96 -0.28 -2.17; Ru 0.38 1.96 -1.59; Mg 0.45 -2.37 0.91; Ru 1.67 -0.28 -1.99; Ru -2.22 -1.51 -0.31; Ru -2.32 1.97 -1.62; Ru 3.10 -1.61 -0.28; Ru 0.38 -2.56 -2.60; Ru 3.07 1.98 -1.62; Ru -1.01 -3.86 -0.80"}, "rearranged structure": {"energy_over_the_terrace_site_eV": -0.938, "nearest_neighbours_A": "1 Ru at 2.49, 4 Ru at 2.58, 2 Ru at 2.70", "distance_beyond_the_edge's_row_A": -0.0, "height_over_the_edge's_row_A": 0.02, "most_displaced_atom_of_the_slab": "Mg, by 3.78 Å, with its neighbours 1 Ru at 2.65, 1 Ru at 2.68, 1 Ru at 2.69 Å", "adatom's_Bader_charge_e": -0.07, "adatom's_Hirshfeld_moment_muB": 0.0, "change_in_the_work_function_eV": -0.44, "atoms_around_the_adatom_A": "Ru 0.00 0.00 0.00; Ru 0.00 -0.95 -2.30; Ru 1.37 -2.14 -0.47; Ru -1.37 -2.14 -0.47; Ru -1.34 1.36 -1.74; Ru 1.34 1.36 -1.74; Ru -2.70 0.01 0.00; Ru 2.70 0.02 0.00; Ru -2.70 -0.96 -2.30; Ru 2.70 -0.96 -2.30; Mg 0.01 -3.45 1.43; Ru 0.00 3.59 -1.32; Ru 0.00 1.04 -4.02"}}, "clean_surface": {"work_function_eV": {"PBEsol": 4.7, "r²SCAN+rVV10": 4.68, "RPBE": 4.41}, "largest_Hirshfeld_moment_of_an_atom_muB": {"PBEsol": 0.0, "r²SCAN+rVV10": 0.92, "RPBE": 0.0}}, "free_atom": {"moment_muB": {"PBEsol": 4.0, "r²SCAN+rVV10": 4.0, "RPBE": 4.0}}, "notes_on_the_results": {"doubts": ["The search met a structure in which the atom has gone beneath the surface, or displaced or reacted with its atoms, and which is 0.26 eV lower in PBEsol. So any barriers are those of a metastable adatom, and the barrier to that structure, which wasn't calculated, may be lower.", "For the saddle on the terrace, the program warned in r²SCAN+rVV10 that a lower magnetic order may exist.", "For the saddle on the terrace, site at the brink, saddle of the descent by a hop, saddle of the descent by exchange, site at the step's foot and saddle along the step's foot, the program warned in r²SCAN+rVV10 that it couldn't confirm the electronic state as the lowest.", "The methods give the adatom unlike spins at its lowest site, with 0.0 μB in PBEsol, 1.6 μB in r²SCAN+rVV10 and 0.0 μB in RPBE.", "The clean slab is magnetic in r²SCAN+rVV10 (up to 0.92 μB on an atom), but not in PBEsol and RPBE. That magnetism may be an error of the functional, which its values then carry."]}, "run_times": ["r²SCAN+rVV10 relaxation of a bulk metal in the DFT code (2 atoms): 12 s on 8 vCPUs (AMD EPYC).", "r²SCAN+rVV10 relaxation of a clean slab (108 atoms): 7,915 s on 16 vCPUs (AMD EPYC).", "PBEsol relaxation of a bulk metal in the DFT code (2 atoms): 8 s on 8 vCPUs (AMD EPYC).", "PBEsol relaxation of a clean slab, 2 runs (108 atoms): 207 to 766 s each on 16 vCPUs (AMD EPYC, Intel Xeon).", "search for sites and paths on the learned potential PET-MAD-S v1.6.0 (109 atoms): 1,275 s on 8 vCPUs (AMD EPYC).", "PBEsol single points that steer the search in the DFT code, 15 runs (109 atoms): 142 to 784 s each on 16 vCPUs (AMD EPYC, Intel Xeon).", "search for sites and paths on the learned potential PET-OMAD-S v1.0.0, corrected to the DFT points so far, 2 runs (109 atoms): 534 to 671 s each on 16 vCPUs (AMD EPYC).", "PBEsol points that settle a minimum, and its search for lower states, in the DFT code, 4 runs (109 atoms): 569 to 1,330 s each on 16 vCPUs (AMD EPYC, Intel Xeon).", "PBEsol points that settle a saddle, and its search for lower states, in the DFT code, 4 runs (109 atoms): 1,033 to 5,729 s each on 16 vCPUs (AMD EPYC, Intel Xeon).", "search for sites and paths on the learned potential PET-OMAD-S v1.0.0, corrected to the DFT points so far (109 atoms): 259 s on 8 vCPUs (Intel Xeon).", "PBEsol single point of a clean slab, with the search for lower states, in the DFT code (108 atoms): 859 s on 16 vCPUs (Intel Xeon).", "PBEsol states of a free atom in the DFT code (1 atoms): 14 s on 8 vCPUs (AMD EPYC).", "PBEsol single points for the adatom's vibrations in the DFT code, 6 runs (109 atoms): 389 to 1,153 s each on 16 vCPUs (AMD EPYC, Intel Xeon).", "r²SCAN+rVV10 single point of a clean slab, with the search for lower states, in the DFT code (108 atoms): 8,560 s on 16 vCPUs (AMD EPYC).", "r²SCAN+rVV10 states of a free atom in the DFT code (1 atoms): 40 s on 8 vCPUs (AMD EPYC).", "r²SCAN+rVV10 points that settle a minimum, and its search for lower states, in the DFT code, 3 runs (109 atoms): 2,742 to 5,637 s each on 32 vCPUs (AMD EPYC, Intel Xeon).", "r²SCAN+rVV10 points that settle a saddle, and its search for lower states, in the DFT code, 4 runs (109 atoms): 3,363 to 6,432 s each on 32 vCPUs (AMD EPYC).", "RPBE relaxation of a bulk metal in the DFT code (2 atoms): 8 s on 8 vCPUs (AMD EPYC).", "RPBE relaxation of a clean slab, 2 runs (108 atoms): 379 to 620 s each on 16 vCPUs (AMD EPYC, Intel Xeon).", "RPBE single point of a clean slab, with the search for lower states, in the DFT code (108 atoms): 875 s on 16 vCPUs (Intel Xeon).", "RPBE states of a free atom in the DFT code (1 atoms): 16 s on 8 vCPUs (AMD EPYC).", "RPBE points that settle a minimum, and its search for lower states, in the DFT code, 3 runs (109 atoms): 783 to 994 s each on 16 vCPUs (AMD EPYC, Intel Xeon).", "RPBE points that settle a saddle, and its search for lower states, in the DFT code, 4 runs (109 atoms): 685 to 2,031 s each on 16 vCPUs (AMD EPYC, Intel Xeon)."]}